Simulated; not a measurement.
{"formula": "EuCd2P2", "space_group": "P-3m1", "property": "relaxed structure and ground state", "method": {"name": "r²SCAN+D4", "program": "dft", "in_general": "The crystal is relaxed with density functional theory in a plane-wave PAW code, using r²SCAN+D4, with spin. That is r²SCAN, a meta-GGA functional, with the D4 correction for dispersion forces. DFT starts from a learned potential's guess (PET-MAD or PET-OMat) where that lies near the starting structure, and from the starting structure too where the guess goes far. A few collinear magnetic orders are tried wherever a moment survives, and the relaxation keeps the starting symmetry unless such an order lowers it. All this is at 0 K, for perfectly ordered crystals, without zero-point energy, spin–orbit coupling or a Hubbard U. D4 adds an attraction between pairs of atoms, whose strength goes by their elements, their numbers of neighbours and their estimated charges, and a term for triples. For many elements the pairs' strength can change abruptly with the number of neighbours, which put steps of up to 40 meV per atom in the energies of their measured crystals as we scaled the cells. Such steps turned up with Be, Na, Mg, K, Ca, Cr, Mn, Fe, Co, Ni, Rb, Sr, Tc, Ru, Pd, In, Sn, Cs, Ba, Eu, Re, Os, Tl and Pb, though seldom with some of them. Smaller ones, of up to about 7 meV per atom, also turned up with some of the other elements, most often Mo and W.", "caveats": ["r²SCAN can make the volume of a compound of divalent Eu 5% too small. It also binds trivalent Eu too weakly, by about 0.6 eV for each Eu atom beyond its usual error, in our test against measurement."]}, "notes": ["r²SCAN can make the volume of a compound of divalent Eu 5% too small. It also binds trivalent Eu too weakly, by about 0.6 eV for each Eu atom beyond its usual error, in our test against measurement.", "The dispersion term of r²SCAN+D4 can change abruptly with an atom's number of neighbours. As we scaled measured crystals' cells, this put steps of up to 4 meV per atom in the energies of some with Eu. We didn't check this crystal or its elements' references for such a step. One could make its cell and energy wrong."], "caution": "Some of these results are doubtful; see the notes after them.", "values": {"volume_Å3_per_atom": 22.85, "density_g_per_cm3": 6.38, "formation_energy_eV_per_atom": -0.762, "band_gap_eV": 0.0, "magnetic_order": "ferromagnetic", "net_spin_moment_μB_per_formula_unit": 7.0, "largest_atomic_spin_moment_μB": 6.83}, "structure": {"cell": {"a": 4.319, "c": 7.075}, "sites": [["Eu", "1a", 0, 0, 0], ["Cd", "2d", "1/3", "2/3", 0.3618], ["P", "2d", "1/3", "2/3", 0.7539]], "relaxed_in": "r²SCAN+D4", "starting_structure": "a calculated one from the Materials Project", "before_relaxation": {"space_group": "P-3m1", "cell": {"a": 4.34, "c": 7.133}, "sites": [["Eu", "1a", 0, 0, 0], ["Cd", "2d", "1/3", "2/3", 0.3616], ["P", "2d", "1/3", "2/3", 0.753]]}}, "notes_on_the_results": {"notes": ["Relaxed EuCd₂P₂: space group P-3m1, 5 atoms in the primitive cell, 22.85 Å³ per atom, 6.38 g/cm³", "Neighbours: Eu has 6 P at 3.04 Å and 6 Cd at 3.57 Å [EuP₆ octahedron]. Cd has 4 P (3 at 2.62 and 1 at 2.77 Å), 3 Cd at 3.17 Å and 3 Eu at 3.57 Å [CdP₄ tetrahedron]. P has 4 Cd (3 at 2.62 and 1 at 2.77 Å) and 3 Eu at 3.04 Å.", "Formation energy: −0.762 eV per atom, from distorted bcc Eu (space group Cmme, antiferromagnetic in r²SCAN+D4), hcp Cd (space group P6_3/mmc) and black P (space group Cmce; measured enthalpies usually start from red P or else from white P, which lies higher).", "Magnetism: undecided, since the lowest states are too close to rank with confidence. One has opposed spins and no net moment, and the results here are for another, which is ferromagnetic, with a net moment of 7.00 μB per formula unit (μ₀M = 0.714 T). The moments within atomic spheres, whose radii are about 0.4 of each atom's shortest bond and so grow with it, are Eu 6.83 μB.", "This is the lowest state found from six collinear starts. On the structure relaxed from parallel spins, rougher runs with fewer k-points give the states these energies in meV per Eu, by the share of Eu–Eu pairs that are opposed: parallel, 0; none at 4.32 Å, all at 7.07 Å and none at 7.48 Å, +2.3; 2/3 at 4.32 Å, all at 7.07 Å and 2/3 at 7.48 Å, +11.7; 2/3 at 4.32 Å, none at 7.07 Å and 2/3 at 7.48 Å, +11.8. With the full k-points, and relaxed only where that promised a gain, the best other state lies 2.0 meV per Eu higher. The list leaves out further states, from +12.1 up.", "Band gap (r²SCAN+D4): none, or under 0.05 eV, as the valence and conduction bands touch or nearly do. The density of states at the Fermi level, averaged over about 0.1 eV, is 0.02 per eV per atom. Its spin polarisation is 100%, in favour of the majority spin. It is a half-metal: the minority spin has a gap of 1.45 eV, with the Fermi level 1.26 eV above the gap's lower edge. But r²SCAN puts europium's filled 4f states too high, which often closes a gap, and makes what is said of the two spins unreliable. The electrons here nearly fill whole bands, so the real crystal may well be a semiconductor."], "on_the_method": {"caveats": ["The density of states at the Fermi level, averaged over about 0.1 eV, is 0.02 per eV per atom. Its spin polarisation is 100%, in favour of the majority spin. It is a half-metal: the minority spin has a gap of 1.45 eV, with the Fermi level 1.26 eV above the gap's lower edge. But r²SCAN puts europium's filled 4f states too high, which often closes a gap, and makes what is said of the two spins unreliable."]}}, "run_times": {"this_calculation": ["r²SCAN+D4 single point, 7 runs (spin-polarised): from 5 s (5 atoms, 108 k-points) to 17 s (5 atoms, 1,176 k-points) on 4 vCPUs (AMD EPYC), summing to 76 s.", "r²SCAN+D4 single point, 5 runs (spin-polarised): from 8 s (10 atoms, 160 k-points, light settings) to 17 s (10 atoms, 256 k-points, light settings) on 16 vCPUs, summing to 65 s.", "r²SCAN+D4 relaxation (5 atoms, 450 k-points, spin-polarised, 5 steps): 9 s on 16 vCPUs (AMD EPYC).", "r²SCAN+D4 single point with band energies, 2 runs (5 atoms, 1,176 k-points, spin-polarised): 10 s (bands at 255 k-points) and 34 s (bands at 824 k-points) on 16 vCPUs (AMD EPYC).", "r²SCAN+D4 single point with band energies, 2 runs (5 atoms, 1,176 k-points, spin-polarised): 17 s (bands at 12 k-points) and 19 s (bands at 30 k-points) on 4 vCPUs (AMD EPYC).", "Together these used 39 vCPU-minutes."]}}